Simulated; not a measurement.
{"material": "amorphous B₀.₉Si₀.₁O₁.₁₃N₀.₂₈ on GaAs", "family": "amorphous insulators on silicon, germanium and other cubic channels", "design": {"channel": "GaAs", "host": "B", "guest": "Si", "share": 0.1, "nitrogen": 0.2}, "what": "one periodic stack of amorphous B₀.₉Si₀.₁O₁.₁₃N₀.₂₈ and GaAs(001), with two interfaces", "formula": "Ga48As40B64N22O89Si7", "method": "A stack is periodic, with two abrupt interfaces on GaAs(001), and has no native oxide, interlayer, hydrogen or fixed charge. Both of the channel's faces end in Ga. The insulator has just enough extra anions to take the electrons of the faces' cut bonds. The insulator was melted and quenched between the faces by the learned potential PET-MAD, with every mass set to 25 u, under restraints that keep the channel whole, its back bonds free of anions, the anions apart and the film unpolarised. Then r²SCAN relaxed it for up to about eight steps at one k-point, with the channel's inner planes held, and lined up the two sides by the potentials at their atoms. The insulator's edges are medians over 6 cells of the glass alone, which PET-MAD quenched and r²SCAN relaxed. They are from PBE0 with 1/ε∞ of exact exchange, in one snapshot of PET-MAD's zero-point and 300 K vibrations. The channel's edges are HSE06's at r²SCAN's lattice, with the valence edge raised as spin–orbit coupling raises r²SCAN's. The code is our DFT code, but for the channel's lattice and spin–orbit shift and the glass's ε∞, which are VASP's.", "check_against_measurements": {"summary": "This method failed its check, against internal photoemission from one group on 12 channels and photoemission from seven groups on silicon. Between channels, a change in the insulator's conduction edge over the channel's valence edge was 0.68 eV off (root mean square), where 0.5 was allowed and predicting no change gives 0.70. A change of insulator was 0.69 eV off for electrons, against 0.64, and 0.87 for holes, against 0.92. Without silica, both were about twice as far off as predicting no change. Against internal photoemission, the conduction edges of insulators other than silica lay 0.5 eV too low on silicon, on average, and 0.5 eV too high on germanium. Barriers for holes were 0.7 eV too high on average, and Al₂O₃'s and HfO₂'s on silicon 0.9 to 2.3 eV too high. Nine of the alloy channels weren't compared, SiGe among them. The channel's gap, which the barrier for electrons subtracts, is unchecked, as are the density, the permittivity and the bonds.", "properties": {}}, "caveats": ["The potential feels no long-range field, and it sets where the ions near the interface end up, and so the interface's dipole. Melting eight pairs again in r²SCAN moved their mean barriers by up to 0.7 eV, and the standard errors leave that out.", "A stack has a gap if r²SCAN gives it over 0.3 eV at its one k-point. The others are averaged in, and the mean is unsound if they are the majority.", "By our own rule, a cell is partly crystallised if its cations' strongest Bragg peak is over half a perfect crystal's. Glassy ones have 0.15 to 0.4 of it, and some lie between.", "The hybrid's gaps of these glasses can miss those of real films by about 2 eV either way. Silica's is 9.9 eV against a measured 8.9 (Afanas'ev and Stesmans, 2000)."], "this_stack": {"electron_barrier_ev": 4.369, "hole_barrier_ev": 2.868, "r2scan_gap_at_one_k_point_ev": 0.015}, "mean_of_all_stacks": {"electron_barrier_ev": 4.217, "hole_barrier_ev": 3.019, "percent_with_a_gap": 50.0}, "partly_crystallised": false, "strongest_bragg_peak_of_the_cations": 0.143, "mean_atom_of_the_channel_faces": {"bonds_to_insulator_anions": 1.562, "bonds_to_insulator_cations": 0.0, "bonds_along_the_face": 0.25, "share_with_under_four_bonds": 0.25}, "largest_force_left_ev_angstrom": 0.099, "quench_ps": 13.8, "structure_from_learned_potential": {"lattice_angstrom": [[11.336, 0.0, 0.0], [0.0, 11.336, 0.0], [0.0, 0.0, 34.925]], "sites_fractional": [["Ga", 0.9702, 0.9809, 0.4029], ["Ga", 0.2763, 0.2514, 0.4094], ["Ga", 0.0212, 0.5278, 0.3891], ["Ga", 0.2877, 0.7934, 0.4117], ["Ga", 0.5057, 0.0, 0.3958], ["Ga", 0.7182, 0.209, 0.4054], ["Ga", 0.4615, 0.4613, 0.3938], ["Ga", 0.8, 0.8498, 0.4193], ["As", 0.1308, 0.3626, 0.3661], ["As", 0.3753, 0.13, 0.361], ["As", 0.1313, 0.8775, 0.3681], ["As", 0.3738, 0.6362, 0.3669], ["As", 0.6313, 0.3697, 0.3657], ["As", 0.8676, 0.1242, 0.3622], ["As", 0.6398, 0.8692, 0.364], ["As", 0.8597, 0.6421, 0.369], ["Ga", 0.9982, 0.249, 0.3246], ["Ga", 0.2469, 0.0009, 0.3249], ["Ga", 0.0015, 0.7506, 0.327], ["Ga", 0.2501, 0.5018, 0.3255], ["Ga", 0.5027, 0.2521, 0.3231], ["Ga", 0.7481, 0.9982, 0.3228], ["Ga", 0.5068, 0.7504, 0.3254], ["Ga", 0.7542, 0.5058, 0.3259], ["As", 0.125, 0.125, 0.284], ["As", 0.375, 0.375, 0.284], ["As", 0.125, 0.625, 0.284], ["As", 0.375, 0.875, 0.284], ["As", 0.625, 0.125, 0.284], ["As", 0.875, 0.375, 0.284], ["As", 0.625, 0.625, 0.284], ["As", 0.875, 0.875, 0.284], ["Ga", 0.0, 0.0, 0.2434], ["Ga", 0.25, 0.25, 0.2434], ["Ga", 0.0, 0.5, 0.2434], ["Ga", 0.25, 0.75, 0.2434], ["Ga", 0.5, 0.0, 0.2434], ["Ga", 0.75, 0.25, 0.2434], ["Ga", 0.5, 0.5, 0.2434], ["Ga", 0.75, 0.75, 0.2434], ["As", 0.125, 0.375, 0.2029], ["As", 0.375, 0.125, 0.2029], ["As", 0.125, 0.875, 0.2029], ["As", 0.375, 0.625, 0.2029], ["As", 0.625, 0.375, 0.2029], ["As", 0.875, 0.125, 0.2029], ["As", 0.625, 0.875, 0.2029], ["As", 0.875, 0.625, 0.2029], ["Ga", 0.0, 0.25, 0.1623], ["Ga", 0.25, 0.0, 0.1623], ["Ga", 0.0, 0.75, 0.1623], ["Ga", 0.25, 0.5, 0.1623], ["Ga", 0.5, 0.25, 0.1623], ["Ga", 0.75, 0.0, 0.1623], ["Ga", 0.5, 0.75, 0.1623], ["Ga", 0.75, 0.5, 0.1623], ["As", 0.125, 0.125, 0.1217], ["As", 0.375, 0.375, 0.1217], ["As", 0.125, 0.625, 0.1217], ["As", 0.375, 0.875, 0.1217], ["As", 0.625, 0.125, 0.1217], ["As", 0.875, 0.375, 0.1217], ["As", 0.625, 0.625, 0.1217], ["As", 0.875, 0.875, 0.1217], ["Ga", 0.9965, 0.0025, 0.0818], ["Ga", 0.2532, 0.2479, 0.0815], ["Ga", 0.9955, 0.5073, 0.0809], ["Ga", 0.2512, 0.7488, 0.0809], ["Ga", 0.4994, 0.9997, 0.0814], ["Ga", 0.7478, 0.257, 0.0801], ["Ga", 0.5038, 0.4956, 0.0793], ["Ga", 0.7521, 0.7483, 0.0787], ["As", 0.1255, 0.3763, 0.0444], ["As", 0.3847, 0.1329, 0.0407], ["As", 0.1265, 0.884, 0.0432], ["As", 0.3692, 0.6133, 0.0402], ["As", 0.6365, 0.3872, 0.0357], ["As", 0.871, 0.1244, 0.041], ["As", 0.6248, 0.8778, 0.0395], ["As", 0.888, 0.6387, 0.0365], ["Ga", 0.9674, 0.2886, 0.0095], ["Ga", 0.2593, 0.0001, 0.0038], ["Ga", 0.0512, 0.7421, 0.9965], ["Ga", 0.2252, 0.5027, 0.9981], ["Ga", 0.5608, 0.2064, 0.0046], ["Ga", 0.7072, 0.0447, 0.0011], ["Ga", 0.471, 0.7685, 0.0068], ["Ga", 0.791, 0.5038, 0.9918], ["O", 0.6038, 0.8049, 0.5212], ["O", 0.618, 0.4821, 0.7616], ["O", 0.0101, 0.3645, 0.8545], ["B", 0.6994, 0.4165, 0.831], ["N", 0.6088, 0.0984, 0.4255], ["O", 0.9127, 0.6581, 0.9075], ["B", 0.7685, 0.5392, 0.518], ["N", 0.4838, 0.6223, 0.729], ["B", 0.7467, 0.7379, 0.6111], ["B", 0.8013, 0.9225, 0.9344], ["Si", 0.0376, 0.3158, 0.6994], ["N", 0.6342, 0.6965, 0.7741], ["B", 0.8478, 0.108, 0.6057], ["N", 0.0456, 0.6001, 0.6315], ["O", 0.2759, 0.6104, 0.7611], ["O", 0.4713, 0.672, 0.55], ["B", 0.2809, 0.9706, 0.8029], ["O", 0.109, 0.7241, 0.8947], ["B", 0.7828, 0.2724, 0.7001], ["O", 0.8652, 0.6965, 0.6103], ["O", 0.6974, 0.7175, 0.886], ["B", 0.5979, 0.6978, 0.7303], ["B", 0.3511, 0.1861, 0.8022], ["N", 0.2202, 0.1695, 0.4518], ["N", 0.1969, 0.6271, 0.6806], ["Si", 0.5654, 0.3232, 0.5787], ["B", 0.9221, 0.6302, 0.6364], ["B", 0.3732, 0.5686, 0.7422], ["O", 0.5457, 0.2485, 0.9481], ["O", 0.3156, 0.0994, 0.568], ["Si", 0.0612, 0.2734, 0.8868], ["B", 0.0041, 0.6809, 0.8829], ["B", 0.2969, 0.1516, 0.4842], ["O", 0.7076, 0.2493, 0.7301], ["O", 0.4547, 0.2546, 0.56], ["O", 0.3985, 0.9506, 0.9289], ["B", 0.3419, 0.0549, 0.9337], ["O", 0.176, 0.6874, 0.8162], ["B", 0.4708, 0.6673, 0.9273], ["N", 0.7477, 0.2854, 0.9236], ["B", 0.9459, 0.523, 0.7718], ["N", 0.095, 0.1437, 0.8682], ["B", 0.4108, 0.3305, 0.7589], ["O", 0.1984, 0.5723, 0.5838], ["B", 0.2198, 0.0283, 0.57], ["B", 0.695, 0.9958, 0.811], ["O", 0.6627, 0.6584, 0.5952], ["O", 0.3713, 0.3742, 0.4238], ["B", 0.587, 0.73, 0.87], ["O", 0.0734, 0.829, 0.9531], ["B", 0.7983, 0.2475, 0.5521], ["O", 0.2446, 0.904, 0.768], ["O", 0.3803, 0.7081, 0.8098], ["O", 0.3629, 0.0499, 0.4887], ["O", 0.7026, 0.1244, 0.4893], ["B", 0.1518, 0.6329, 0.448], ["O", 0.9632, 0.2666, 0.9216], ["O", 0.7386, 0.0628, 0.6127], ["O", 0.4933, 0.679, 0.8898], ["O", 0.6598, 0.9086, 0.7865], ["O", 0.926, 0.4346, 0.7967], ["N", 0.5962, 0.1777, 0.8857], ["B", 0.5055, 0.1844, 0.9143], ["O", 0.1146, 0.0646, 0.5844], ["B", 0.6273, 0.7976, 0.799], ["B", 0.9153, 0.3964, 0.8336], ["O", 0.329, 0.2924, 0.7839], ["O", 0.1216, 0.6082, 0.9822], ["O", 0.5705, 0.9658, 0.4805], ["O", 0.544, 0.2558, 0.6877], ["O", 0.8057, 0.1293, 0.8783], ["Si", 0.4254, 0.9328, 0.472], ["N", 0.236, 0.7201, 0.4606], ["O", 0.8424, 0.9308, 0.8973], ["B", 0.648, 0.5742, 0.786], ["O", 0.2648, 0.3933, 0.9631], ["B", 0.4918, 0.7644, 0.5252], ["B", 0.7835, 0.2152, 0.482], ["B", 0.104, 0.5557, 0.667], ["N", 0.1801, 0.0436, 0.7105], ["O", 0.23, 0.7109, 0.5333], ["N", 0.7348, 0.8191, 0.4644], ["O", 0.7377, 0.2869, 0.6635], ["O", 0.0248, 0.0768, 0.4404], ["B", 0.9301, 0.5241, 0.7], ["B", 0.6428, 0.8312, 0.6763], ["B", 0.4327, 0.809, 0.8228], ["O", 0.9002, 0.2808, 0.7056], ["O", 0.1238, 0.6346, 0.4105], ["O", 0.6891, 0.5339, 0.8209], ["B", 0.4641, 0.4607, 0.922], ["O", 0.9888, 0.6513, 0.845], ["O", 0.3469, 0.8672, 0.99], ["B", 0.1497, 0.7797, 0.9272], ["N", 0.8776, 0.3717, 0.9753], ["O", 0.7685, 0.0193, 0.954], ["B", 0.618, 0.2754, 0.6577], ["B", 0.587, 0.2529, 0.7245], ["O", 0.4731, 0.7636, 0.9518], ["O", 0.5423, 0.4643, 0.5763], ["N", 0.8539, 0.2553, 0.5147], ["O", 0.1243, 0.7641, 0.5903], ["N", 0.0406, 0.4627, 0.6886], ["B", 0.2047, 0.7361, 0.6908], ["O", 0.1815, 0.9667, 0.8318], ["O", 0.7381, 0.8583, 0.6004], ["O", 0.6434, 0.1045, 0.8118], ["B", 0.6304, 0.0697, 0.4636], ["B", 0.142, 0.1639, 0.7082], ["B", 0.8126, 0.0111, 0.8701], ["B", 0.1386, 0.0562, 0.8498], ["B", 0.2188, 0.5871, 0.5465], ["O", 0.7881, 0.968, 0.8347], ["O", 0.6448, 0.9357, 0.6569], ["B", 0.3593, 0.1948, 0.5479], ["O", 0.2483, 0.0724, 0.9575], ["N", 0.5598, 0.7902, 0.8354], ["O", 0.1782, 0.3391, 0.9032], ["O", 0.3048, 0.2284, 0.5143], ["B", 0.7229, 0.1941, 0.896], ["O", 0.3787, 0.3946, 0.9066], ["O", 0.2703, 0.784, 0.9298], ["O", 0.5087, 0.2557, 0.7537], ["O", 0.1063, 0.2142, 0.6725], ["B", 0.7082, 0.9496, 0.6232], ["O", 0.8514, 0.5053, 0.5465], ["B", 0.5212, 0.5059, 0.7399], ["B", 0.6302, 0.3296, 0.9305], ["O", 0.1221, 0.9687, 0.6436], ["O", 0.4417, 0.5613, 0.9428], ["B", 0.1935, 0.8033, 0.5616], ["O", 0.1114, 0.2483, 0.7352], ["O", 0.3865, 0.9175, 0.8196], ["B", 0.0587, 0.0367, 0.6182], ["N", 0.0176, 0.4002, 0.5107], ["Si", 0.5879, 0.5935, 0.5632], ["B", 0.9809, 0.2778, 0.507], ["B", 0.7551, 0.6481, 0.682], ["Si", 0.5704, 0.2, 0.8367], ["N", 0.2051, 0.8537, 0.6994], ["O", 0.6103, 0.336, 0.828], ["O", 0.5696, 0.287, 0.6228], ["O", 0.8034, 0.3809, 0.8477], ["O", 0.6922, 0.6248, 0.7123], ["B", 0.1144, 0.4756, 0.4996], ["O", 0.5915, 0.8109, 0.7099], ["O", 0.7352, 0.5896, 0.9516], ["O", 0.0959, 0.5446, 0.4684], ["B", 0.8649, 0.3111, 0.939], ["N", 0.4032, 0.9037, 0.426], ["O", 0.8637, 0.201, 0.5816], ["O", 0.5831, 0.4312, 0.9185], ["B", 0.0968, 0.1449, 0.4609], ["O", 0.0547, 0.1924, 0.4952], ["O", 0.4318, 0.1847, 0.8316], ["N", 0.8659, 0.594, 0.6722], ["O", 0.2307, 0.9128, 0.5553], ["O", 0.2933, 0.0906, 0.7909], ["B", 0.2752, 0.6728, 0.7947], ["O", 0.658, 0.5725, 0.5226], ["O", 0.7989, 0.2627, 0.4472], ["O", 0.0158, 0.6177, 0.7793], ["B", 0.0622, 0.6523, 0.8139], ["B", 0.65, 0.8549, 0.4881], ["O", 0.8331, 0.5106, 0.4851], ["O", 0.2154, 0.4986, 0.5211], ["B", 0.1207, 0.6473, 0.6031], ["B", 0.9077, 0.4654, 0.5134], ["O", 0.7879, 0.8111, 0.9491], ["O", 0.9431, 0.0578, 0.6243], ["N", 0.4114, 0.4427, 0.7403], ["B", 0.2166, 0.9367, 0.7332], ["O", 0.8926, 0.5158, 0.7366], ["N", 0.3969, 0.8123, 0.5014], ["B", 0.3607, 0.8474, 0.9479], ["Si", 0.7821, 0.6904, 0.9227], ["O", 0.7125, 0.7401, 0.6578], ["B", 0.2688, 0.3763, 0.9249], ["B", 0.2905, 0.7469, 0.4952], ["O", 0.6845, 0.2869, 0.5561], ["B", 0.1632, 0.96, 0.6794], ["O", 0.3933, 0.1491, 0.9145]]}, "structure_after_r2scan": {"lattice_angstrom": [[11.336, 0.0, 0.0], [0.0, 11.336, 0.0], [0.0, 0.0, 34.925]], "sites_fractional": [["Ga", 0.9878, 0.9969, 0.4016], ["Ga", 0.2836, 0.263, 0.4149], ["Ga", 0.0159, 0.5281, 0.3913], ["Ga", 0.2834, 0.7859, 0.4141], ["Ga", 0.5003, 0.9944, 0.3993], ["Ga", 0.7132, 0.2046, 0.4053], ["Ga", 0.4699, 0.47, 0.3936], ["Ga", 0.8364, 0.9006, 0.4399], ["As", 0.1307, 0.3637, 0.3679], ["As", 0.3703, 0.1307, 0.3637], ["As", 0.1298, 0.8723, 0.3679], ["As", 0.3734, 0.6385, 0.3668], ["As", 0.6325, 0.3687, 0.3655], ["As", 0.8649, 0.1228, 0.362], ["As", 0.6371, 0.8645, 0.3653], ["As", 0.8545, 0.6409, 0.3681], ["Ga", 0.9986, 0.2494, 0.3256], ["Ga", 0.2459, 0.9992, 0.3259], ["Ga", 0.9987, 0.748, 0.3271], ["Ga", 0.2486, 0.5014, 0.3266], ["Ga", 0.5005, 0.2498, 0.3246], ["Ga", 0.7453, 0.9932, 0.3237], ["Ga", 0.5058, 0.7521, 0.3252], ["Ga", 0.7542, 0.5041, 0.3255], ["As", 0.125, 0.125, 0.284], ["As", 0.375, 0.375, 0.284], ["As", 0.125, 0.625, 0.284], ["As", 0.375, 0.875, 0.284], ["As", 0.625, 0.125, 0.284], ["As", 0.875, 0.375, 0.284], ["As", 0.625, 0.625, 0.284], ["As", 0.875, 0.875, 0.284], ["Ga", 0.0, 0.0, 0.2434], ["Ga", 0.25, 0.25, 0.2434], ["Ga", 0.0, 0.5, 0.2434], ["Ga", 0.25, 0.75, 0.2434], ["Ga", 0.5, 0.0, 0.2434], ["Ga", 0.75, 0.25, 0.2434], ["Ga", 0.5, 0.5, 0.2434], ["Ga", 0.75, 0.75, 0.2434], ["As", 0.125, 0.375, 0.2029], ["As", 0.375, 0.125, 0.2029], ["As", 0.125, 0.875, 0.2029], ["As", 0.375, 0.625, 0.2029], ["As", 0.625, 0.375, 0.2029], ["As", 0.875, 0.125, 0.2029], ["As", 0.625, 0.875, 0.2029], ["As", 0.875, 0.625, 0.2029], ["Ga", 0.0, 0.25, 0.1623], ["Ga", 0.25, 0.0, 0.1623], ["Ga", 0.0, 0.75, 0.1623], ["Ga", 0.25, 0.5, 0.1623], ["Ga", 0.5, 0.25, 0.1623], ["Ga", 0.75, 0.0, 0.1623], ["Ga", 0.5, 0.75, 0.1623], ["Ga", 0.75, 0.5, 0.1623], ["As", 0.125, 0.125, 0.1217], ["As", 0.375, 0.375, 0.1217], ["As", 0.125, 0.625, 0.1217], ["As", 0.375, 0.875, 0.1217], ["As", 0.625, 0.125, 0.1217], ["As", 0.875, 0.375, 0.1217], ["As", 0.625, 0.625, 0.1217], ["As", 0.875, 0.875, 0.1217], ["Ga", 0.9968, 0.0018, 0.082], ["Ga", 0.2536, 0.2463, 0.0817], ["Ga", 0.996, 0.505, 0.081], ["Ga", 0.2511, 0.7476, 0.0808], ["Ga", 0.4992, 0.9987, 0.0809], ["Ga", 0.7496, 0.2556, 0.0802], ["Ga", 0.503, 0.496, 0.0798], ["Ga", 0.7516, 0.7485, 0.0792], ["As", 0.1261, 0.3745, 0.0447], ["As", 0.3805, 0.1286, 0.04], ["As", 0.1225, 0.879, 0.0433], ["As", 0.3679, 0.611, 0.0401], ["As", 0.6345, 0.3851, 0.0365], ["As", 0.8737, 0.1244, 0.0405], ["As", 0.6248, 0.8755, 0.039], ["As", 0.8836, 0.6341, 0.0373], ["Ga", 0.97, 0.2887, 0.0084], ["Ga", 0.2541, 0.9933, 0.0035], ["Ga", 0.0444, 0.7339, 0.9971], ["Ga", 0.2261, 0.4986, 0.9977], ["Ga", 0.5573, 0.2029, 0.0054], ["Ga", 0.7088, 0.0423, 0.0019], ["Ga", 0.4705, 0.7652, 0.0067], ["Ga", 0.7815, 0.5001, 0.9928], ["O", 0.5923, 0.8129, 0.5252], ["O", 0.6091, 0.4716, 0.7652], ["O", 0.0086, 0.3398, 0.8566], ["B", 0.7005, 0.4042, 0.833], ["N", 0.602, 0.0975, 0.4271], ["O", 0.9033, 0.6492, 0.9115], ["B", 0.7762, 0.5178, 0.5203], ["N", 0.4762, 0.6201, 0.7349], ["B", 0.7395, 0.7222, 0.6141], ["B", 0.7983, 0.9204, 0.9351], ["Si", 0.0344, 0.2998, 0.7049], ["N", 0.6328, 0.686, 0.7764], ["B", 0.847, 0.0849, 0.6046], ["N", 0.0366, 0.5809, 0.6342], ["O", 0.2662, 0.6091, 0.7654], ["O", 0.4725, 0.6603, 0.5484], ["B", 0.2774, 0.9636, 0.8048], ["O", 0.1017, 0.7069, 0.8975], ["B", 0.7889, 0.2613, 0.71], ["O", 0.8545, 0.6731, 0.612], ["O", 0.6904, 0.7133, 0.8877], ["B", 0.5954, 0.6899, 0.7327], ["B", 0.3466, 0.1783, 0.8047], ["N", 0.2275, 0.2088, 0.4623], ["N", 0.1901, 0.6072, 0.6831], ["Si", 0.5769, 0.3189, 0.5825], ["B", 0.9134, 0.61, 0.6388], ["B", 0.3624, 0.566, 0.7475], ["O", 0.5448, 0.2418, 0.9495], ["O", 0.3225, 0.0793, 0.5726], ["Si", 0.0583, 0.2538, 0.8905], ["B", 0.9947, 0.6666, 0.8864], ["B", 0.3015, 0.159, 0.4919], ["O", 0.7014, 0.2362, 0.7362], ["O", 0.4652, 0.2311, 0.5771], ["O", 0.3895, 0.9404, 0.928], ["B", 0.3374, 0.0468, 0.9337], ["O", 0.1611, 0.6815, 0.82], ["B", 0.4658, 0.6575, 0.9286], ["N", 0.7456, 0.2807, 0.9248], ["B", 0.9397, 0.5039, 0.7747], ["N", 0.0853, 0.1185, 0.8751], ["B", 0.4015, 0.3233, 0.7609], ["O", 0.1756, 0.5483, 0.5823], ["B", 0.226, 0.0093, 0.5748], ["B", 0.6976, 0.9887, 0.8128], ["O", 0.6469, 0.6485, 0.5999], ["O", 0.3829, 0.3839, 0.4244], ["B", 0.5804, 0.7198, 0.8717], ["O", 0.07, 0.8219, 0.9544], ["B", 0.7989, 0.2322, 0.5526], ["O", 0.2388, 0.8941, 0.771], ["O", 0.3666, 0.7047, 0.8152], ["O", 0.3303, 0.0394, 0.4911], ["O", 0.6916, 0.1326, 0.491], ["B", 0.1426, 0.6279, 0.4491], ["O", 0.9627, 0.2571, 0.9264], ["O", 0.7354, 0.0484, 0.6131], ["O", 0.4874, 0.6669, 0.8907], ["O", 0.664, 0.8966, 0.7891], ["O", 0.9288, 0.4106, 0.7983], ["N", 0.5956, 0.1689, 0.8873], ["B", 0.505, 0.176, 0.9158], ["O", 0.1195, 0.0492, 0.5873], ["B", 0.6251, 0.7899, 0.8014], ["B", 0.9161, 0.375, 0.8355], ["O", 0.3235, 0.2865, 0.787], ["O", 0.1165, 0.6003, 0.9832], ["O", 0.5533, 0.9762, 0.4845], ["O", 0.5558, 0.287, 0.6899], ["O", 0.8061, 0.1254, 0.8795], ["Si", 0.4091, 0.9311, 0.4757], ["N", 0.2282, 0.7121, 0.463], ["O", 0.8413, 0.926, 0.8983], ["B", 0.6467, 0.562, 0.789], ["O", 0.2585, 0.3821, 0.9644], ["B", 0.4841, 0.7602, 0.5269], ["B", 0.7781, 0.2149, 0.4817], ["B", 0.0952, 0.5378, 0.6698], ["N", 0.1728, 0.0258, 0.7122], ["O", 0.2248, 0.6963, 0.5358], ["N", 0.7404, 0.8615, 0.4757], ["O", 0.7589, 0.2871, 0.6725], ["O", 0.0863, 0.1013, 0.4248], ["B", 0.9206, 0.5069, 0.7033], ["B", 0.6429, 0.8208, 0.6789], ["B", 0.4264, 0.8045, 0.8247], ["O", 0.9035, 0.2619, 0.7202], ["O", 0.1184, 0.6365, 0.4112], ["O", 0.6921, 0.5234, 0.8228], ["B", 0.4599, 0.4518, 0.9235], ["O", 0.9768, 0.6338, 0.8488], ["O", 0.3449, 0.8618, 0.9903], ["B", 0.1443, 0.7672, 0.9289], ["N", 0.8711, 0.3707, 0.9764], ["O", 0.7675, 0.0191, 0.9544], ["B", 0.6422, 0.2976, 0.6627], ["B", 0.5853, 0.2573, 0.7269], ["O", 0.47, 0.7559, 0.9519], ["O", 0.5455, 0.4529, 0.5703], ["N", 0.8524, 0.2588, 0.5141], ["O", 0.1199, 0.744, 0.5935], ["N", 0.0307, 0.4457, 0.6922], ["B", 0.1947, 0.7165, 0.6937], ["O", 0.1839, 0.9551, 0.8351], ["O", 0.7357, 0.8431, 0.6031], ["O", 0.6394, 0.0934, 0.8133], ["B", 0.6195, 0.0746, 0.4658], ["B", 0.1371, 0.1464, 0.7096], ["B", 0.8159, 0.008, 0.871], ["B", 0.1362, 0.0395, 0.8544], ["B", 0.204, 0.5703, 0.5458], ["O", 0.7943, 0.9658, 0.835], ["O", 0.6431, 0.9244, 0.6591], ["B", 0.3771, 0.1774, 0.5577], ["O", 0.2442, 0.0666, 0.9574], ["N", 0.5539, 0.7803, 0.8365], ["O", 0.1778, 0.3202, 0.9044], ["O", 0.3423, 0.2211, 0.5226], ["B", 0.7221, 0.1878, 0.8976], ["O", 0.375, 0.3848, 0.9081], ["O", 0.265, 0.7706, 0.9316], ["O", 0.4974, 0.2504, 0.7533], ["O", 0.0855, 0.194, 0.6755], ["B", 0.7055, 0.9359, 0.625], ["O", 0.8507, 0.4643, 0.5468], ["B", 0.5114, 0.5012, 0.7454], ["B", 0.6281, 0.3237, 0.9319], ["O", 0.1179, 0.9493, 0.6457], ["O", 0.436, 0.5522, 0.9444], ["B", 0.1923, 0.7844, 0.5659], ["O", 0.1265, 0.2364, 0.7365], ["O", 0.3881, 0.9147, 0.8197], ["B", 0.0577, 0.0157, 0.6195], ["N", 0.0184, 0.3726, 0.5052], ["Si", 0.5915, 0.5869, 0.5631], ["B", 0.9846, 0.2531, 0.5036], ["B", 0.7488, 0.634, 0.6847], ["Si", 0.5687, 0.1898, 0.8386], ["N", 0.194, 0.834, 0.7028], ["O", 0.6101, 0.3258, 0.8292], ["O", 0.6119, 0.3229, 0.6265], ["O", 0.8032, 0.368, 0.8496], ["O", 0.6803, 0.6103, 0.7142], ["B", 0.1042, 0.4609, 0.4965], ["O", 0.5921, 0.8023, 0.713], ["O", 0.7206, 0.5907, 0.9545], ["O", 0.0809, 0.5373, 0.4671], ["B", 0.861, 0.3059, 0.9407], ["N", 0.3965, 0.9006, 0.429], ["O", 0.8667, 0.1718, 0.578], ["O", 0.5791, 0.4239, 0.9195], ["B", 0.1139, 0.1525, 0.4582], ["O", 0.0329, 0.1538, 0.4887], ["O", 0.4299, 0.1768, 0.8331], ["N", 0.8575, 0.5776, 0.6752], ["O", 0.2373, 0.8921, 0.5621], ["O", 0.2864, 0.0846, 0.7932], ["B", 0.2619, 0.6702, 0.7996], ["O", 0.6796, 0.5841, 0.5263], ["O", 0.8029, 0.2507, 0.4464], ["O", 0.0055, 0.601, 0.783], ["B", 0.0496, 0.6385, 0.8175], ["B", 0.6401, 0.8755, 0.4957], ["O", 0.8179, 0.4742, 0.4859], ["O", 0.2042, 0.4891, 0.5182], ["B", 0.1086, 0.6257, 0.6043], ["B", 0.8888, 0.4037, 0.5119], ["O", 0.7808, 0.8101, 0.9503], ["O", 0.9397, 0.0324, 0.6232], ["N", 0.4009, 0.4412, 0.7446], ["B", 0.2081, 0.9214, 0.7357], ["O", 0.8822, 0.5011, 0.74], ["N", 0.3877, 0.8061, 0.5036], ["B", 0.3548, 0.8386, 0.9482], ["Si", 0.7729, 0.6873, 0.9251], ["O", 0.7106, 0.729, 0.661], ["B", 0.2659, 0.3629, 0.9261], ["B", 0.2825, 0.7376, 0.4978], ["O", 0.6862, 0.2682, 0.5576], ["B", 0.1558, 0.9401, 0.682], ["O", 0.3932, 0.1406, 0.9159]]}, "definitions": "The barrier for holes is the channel's valence edge less the insulator's, and that for electrons is the insulator's conduction edge less the channel's. By our own rule, the glass's valence edge passes over one filled level for every 20 anions, which in oxides usually puts it 0.2 to 0.7 eV under the highest, and with nitrogen can put it further. Its conduction edge passes over up to as many empty levels that are spread over fewer than ten atoms.", "run_times": ["r²SCAN and HSE06 on the channel's crystal in our DFT code (8 atoms): 46 s on 16 vCPUs (Intel Xeon).", "melt, quench and vibrations of the glass with PET-MAD, 6 runs (135 atoms): 2,641 to 3,472 s each on 4 vCPUs (AMD EPYC).", "r²SCAN relaxation of the glass in our DFT code, 6 runs (135 atoms): 165 to 1,477 s each on 16 vCPUs (AMD EPYC, Intel Xeon).", "levels of the glass in our DFT code, once with HSE06 and twice with dielectric-dependent PBE0, 6 runs (135 atoms): 257 to 889 s each on 16 vCPUs (AMD EPYC, Intel Xeon).", "melt and quench of the insulator on the channel with PET-MAD, 10 runs (270 atoms): 627 to 1,609 s each on 16 vCPUs (AMD EPYC, Intel Xeon).", "r²SCAN relaxation of the stack in our DFT code, 10 runs (270 atoms): 295 to 1,028 s each on 16 vCPUs (AMD EPYC, Intel Xeon)."]}